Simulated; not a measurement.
{"formula": "Y2O2Te", "space_group": "I4/mmm", "property": "orbital make-up of the electronic states", "method": {"name": "r²SCAN, with Löwdin's projections of the states", "program": "our DFT code", "known_error": "In our tests on 61 crystals, our DFT code and VASP agreed within 0.05 eV on a centre and 1 point on a share nine times in ten, but another choice of orbitals often changes a share by 10 to 60% of itself, and typically moves a centre by 0.1 eV, or by 0.3 for an early metal's d and 0.7 for a metal's p."}, "notes": ["Our DFT code projects the states on free atoms' orbitals, made orthogonal by Löwdin's method, and our own script averages over energy, so counts and shares are approximate.", "A shell's centre is the mean energy of the middle 80% of its filled states, over all its element's atoms, and its marks are the means around their 10% and 90% points. Its count includes its share of the bonds, so a formally empty shell has one too.", "What a shell has below the lowest energy that is counted, as in the 2s bands of N, O and F, is left out, so its count can be short.", "Energies are from the valence-band top, and states are counted down to −12 eV, or −17 for Te 5s. A shell may have gaps between its marks, so its centre is a mean and needn't be a level. Weight in a distant band can pull a mark far out, and the centre too.", "The shares of the highest filled and the lowest empty state are means over any states that are degenerate with them. Those within 0.3 eV can differ, since a flatter band nearby can outweigh that state.", "The rest of the states lies in shells that aren't named, such as most elements' outer s, or in no orbital, as between the atoms. Most metals' empty p shells aren't projected on, so their neighbours' counts and shares take in part of that weight.", "The d shell of Y is wide enough to take in part of the neighbours' states, so its weight in the filled states can be too high.", "These states are calculated without spin–orbit coupling, which would split Te 5p.", "The remaining notes are on the crystal's structure and ground state.", "The gap in r²SCAN is typically 20 to 30% too narrow, by our tests."], "values": {"filled_shells": {"Y 4d": {"electrons_per_atom": 1.4, "centre_eV": -4.09, "lower_mark_eV": -6.7, "upper_mark_eV": -1.7}, "O 2p": {"electrons_per_atom": 4.9, "centre_eV": -4.1, "lower_mark_eV": -5.1, "upper_mark_eV": -2.7}, "Te 5s": {"electrons_per_atom": 1.7, "centre_eV": -10.58, "lower_mark_eV": -11.0, "upper_mark_eV": -9.1}, "Te 5p": {"electrons_per_atom": 4.8, "centre_eV": -2.02, "lower_mark_eV": -3.9, "upper_mark_eV": -0.6}}, "shares_within_0.3_eV_of_the_valence_band_top_percent": {"Te 5p": 83, "Y 4d": 12, "O 2p": 3, "the rest": 1}, "shares_within_0.3_eV_of_the_conduction_band_bottom_percent": {"Y 4d": 63, "O 2p": 3, "Te 5p": 1, "the rest": 33}, "shares_of_the_highest_filled_state_percent": {"Te 5p": 85, "Y 4d": 10, "O 2p": 4, "the rest": 1}, "shares_of_the_lowest_empty_state_percent": {"Y 4d": 58, "O 2p": 4, "the rest": 38}}, "structure": {"cell": {"a": 3.924, "c": 12.464}, "sites": [["Y", "4e", 0, 0, 0.3367], ["O", "4d", 0, 0.5, 0.25], ["Te", "2a", 0, 0, 0]], "relaxed_in": "r²SCAN", "starting_structure": "a calculated one from the Materials Project"}, "ground_state": {"method": "r²SCAN", "program": "our DFT code", "energy_above_hull_meV_per_atom": 0, "magnetic_order": "none"}, "run_times": {"this_property": ["Our DFT code, r²SCAN single point with density of states (5 atoms, 7×7×7 k-mesh, 15×15×15 k-mesh for the density of states): 15 s on 4 vCPUs (AMD EPYC)."]}}